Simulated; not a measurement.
{"formula": "C3H2N6O2", "space_group": "P2_12_12_1", "property": "band gap", "method": {"name": "HSE06, without phonons or spin–orbit coupling, but for the values that name the coupling", "program": "dft", "known_error": "In our tests on crystals of molecules or rare-gas atoms, HSE06's gap was 2 to 4.6 eV narrower than our G₀W₀'s and 3.8 narrower than one measured band gap, though 0.3 above one edge of absorption."}, "notes": ["HSE06's band edges were sought on its k-mesh, at points where the ground state's bands lie at or near their edges, and where its own levels pointed to a narrower gap. So a place that symmetry doesn't fix is usually taken from those bands, and is only rough.", "Coordinates of k are in the reciprocal axes of the conventional cell."], "values": {"band_gap_eV": 5.07, "gap_type": "indirect, but nearly direct", "valence_top_at": "zone-boundary point k = (0.5, 0, 0)", "conduction_bottom_at": "zone-boundary point k = (0.5, 0.5, 0)", "least_direct_gap_eV": 5.09, "least_direct_gap_at": "near k = (0.4, 0.07, 0)", "band_gap_with_spin_orbit_eV": 5.07}, "structure": {"cell": {"a": 5.36, "b": 6.027, "c": 17.324}, "sites": [["C", "4a", 0.045, 0.0244, 0.4607], ["C", "4a", 0.2202, 0.052, 0.9282], ["C", "4a", 0.2334, 0.0541, 0.2338], ["H", "4a", 0.0617, 0.9788, 0.9586], ["H", "4a", 0.2093, 0.2331, 0.9317], ["O", "4a", 0.0791, 0.4479, 0.3469], ["O", "4a", 0.2338, 0.1324, 0.1056], ["N", "4a", 0.008, 0.8697, 0.8207], ["N", "4a", 0.0496, 0.8442, 0.7471], ["N", "4a", 0.1211, 0.0429, 0.1584], ["N", "4a", 0.1437, 0.578, 0.0137], ["N", "4a", 0.1316, 0.9627, 0.2954], ["N", "4a", 0.2007, 0.9857, 0.8476]], "relaxed_in": "r²SCAN+rVV10", "starting_structure": "a measured one from the Crystallography Open Database"}, "ground_state": {"method": "r²SCAN+rVV10", "program": "dft", "energy_above_hull_meV_per_atom": 635, "band_gap_eV": 3.71, "magnetic_order": "none"}, "notes_on_the_results": {"notes": ["Spin–orbit coupling doesn't change the gap in r²SCAN on this structure, and so is taken not to change HSE06's."]}, "run_times": {"this_property": ["HSE06 single point with band energies (52 atoms, 12 k-points, bands at 8 k-points): 45 s on 16 vCPUs (AMD EPYC).", "r²SCAN single point (52 atoms, 18 k-points): 48 s on 4 vCPUs (Intel Xeon).", "r²SCAN single point (52 atoms, 72 k-points): 33 s on 16 vCPUs (Intel Xeon).", "r²SCAN single point with band energies, 2 runs (52 atoms, 18 k-points): 39 s (bands at 36 k-points) and 45 s (bands at 50 k-points) on 16 vCPUs (Intel Xeon).", "r²SCAN+SOC single point with band energies (52 atoms, 18 k-points, with a search for the band edges over many further k-points): 3.8 min on 16 vCPUs (Intel Xeon).", "Together these used 1.8 vCPU-hours.", "Of these, the runs added for a study of the band edges with spin–orbit coupling (methods run: r²SCAN, r²SCAN+SOC) used 94 vCPU-minutes.", "A calculation may also rest on runs that weren't added for it."]}}